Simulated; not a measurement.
{"formula": "LaCrO3", "space_group": "Imma", "property": "band gap", "method": {"name": "HSE06, without phonons or spin–orbit coupling", "program": "dft", "known_error": "In our tests on 44 magnetic insulators of 3d metals, HSE06 missed the measured gap, mostly an edge of absorption, by 0.7 eV on average, and was usually too wide."}, "notes": ["Excitations within a partly filled d shell can absorb light far below this gap.", "Coordinates of k are in the reciprocal axes of the conventional cell.", "The remaining notes are on the crystal's structure and ground state.", "A measured crystal that otherwise matches it is reported with a distortion to a lower symmetry, which the calculated one lacks.", "r²SCAN+U can choose the wrong magnetic order, or give one to a crystal that really has none."], "structure": {"cell": {"a": 5.476, "b": 7.748, "c": 5.544}, "sites": [["La", "4e", 0, 0.25, 0.494], ["Cr", "4a", 0, 0, 0], ["O", "4e", 0, 0.25, 0.9265], ["O", "8g", 0.25, 0.0401, 0.25]], "relaxed_in": "r²SCAN+U (U = 1 eV on Cr)", "starting_structure": "a calculated one from the Open Quantum Materials Database"}, "values": {"band_gap_eV": 4.28, "gap_type": "indirect", "valence_top_at": "zone-boundary point k = (0, 1, 0)", "conduction_bottom_at": "Γ", "least_direct_gap_eV": 4.49, "least_direct_gap_at": "zone-boundary point k = (0.5, 0, 0.5)", "sizes_of_the_largest_moments_within_atomic_spheres_μB": {"Cr": 2.4}}, "measured": ["Measured on LaCrO3 (Pnma): band gap 3.21 eV (powder).", "Measured on LaCrO3 (orthorhombic, Pnma): optical gap 3.4 eV (optical measurement).", "Measured on LaCrO3 (perovskite, Pnma): ordered moment 2.8 μB (for Cr).", "Measured on LaCrO3 (orthorhombic perovskite, Pnma): ordered moment 2.5 μB (for Cr, neutron diffraction)."], "ground_state": {"method": "r²SCAN+U", "program": "dft", "energy_above_hull_meV_per_atom": 0, "band_gap_eV": 2.87, "magnetic_order": "antiferromagnetic"}, "run_times": {"this_property": ["HSE06 single point with band energies (10 atoms, 4×4×4 k-mesh, bands at 2 k-points, spin-polarised): 23 s on 16 vCPUs (AMD EPYC)."]}}